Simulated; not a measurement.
{"formula": "Rb2LaPuO6", "space_group": "Fm-3m", "property": "magnetic ground state among collinear orders", "method": {"name": "r²SCAN+U (U = 1 eV on Pu)", "program": "dft", "known_error": "Our tests don't give its error for the magnetic order of a compound of Np or Pu, and it can choose the wrong order, or give one to a crystal that really has none."}, "notes": ["The moments are spins alone, and a site's is that within a sphere whose radius is about 0.4 of its atom's shortest bond.", "The values with spin–orbit coupling rest on a further run, with no atom moved and the spins started along c. All the others leave it out. A small change in an actinide's spin doesn't show that the coupling matters little.", "The moments on plutonium are the spins alone, without the orbital moment, which opposes the spin and is usually as large or larger. The real moments on plutonium, and their order, may be quite different, or they may vanish.", "With spin–orbit coupling a gap in r²SCAN+U is usually too narrow, so it needn't be nearer the real one than the gap without."], "caution": "Some of these results are doubtful; see the notes after them.", "values": {"magnetic_order": "antiferromagnetic", "kind_of_order_is_decided_in_this_method": true, "net_moment_μB_per_formula_unit": 0.0, "site_moments_μB": {"Pu": [1.28, -1.28], "O": [0.08, -0.08]}, "with_spin_orbit": {"sizes_of_spin_moments_μB": {"Pu": 1.16}}, "without_it_on_the_same_k_points": {"sizes_of_spin_moments_μB": {"Pu": 1.28}}, "list_of_orders": [{"order": "the ground state's order (spins opposed in half of the Pu–Pu pairs at 6.23 Å)", "energy_meV_per_magnetic_atom": -4.4}, {"order": "parallel spins", "energy_meV_per_magnetic_atom": 0}, {"order": "spins opposed in 2/3 of the Pu–Pu pairs at 6.23 Å", "energy_meV_per_magnetic_atom": 0.0}, {"order": "no moments", "energy_meV_per_magnetic_atom": 963}]}, "structure": {"cell": {"a": 8.81}, "sites": [["Rb", "8c", 0.25, 0.25, 0.25], ["La", "4a", 0, 0, 0], ["Pu", "4b", 0.5, 0.5, 0.5], ["O", "24e", 0.272, 0, 0]], "relaxed_in": "r²SCAN+U (U = 1 eV on Pu)", "starting_structure": "a calculated one from the Alexandria database"}, "ground_state": {"method": "r²SCAN+U", "program": "dft", "energy_above_hull_meV_per_atom": 2}, "notes_on_the_results": {"notes": ["By their coarse meshes of k-points, the list's energies can be several meV off.", "Spins are opposed in half of the Pu–Pu pairs at 6.23 Å and in all at 8.81 Å. The spins form alternating (111) layers, 5.1 Å apart. With its spins parallel, the net moment is 1.00 μB per formula unit, which counts the spin outside the spheres too.", "This is the lowest state found from four collinear starts. The list's distances and energies, per Pu, are from rougher runs with fewer k-points, on the structure relaxed from parallel spins. With the full k-points, and relaxed only where that promised a gain, this state lies 4.4 meV per Pu below parallel spins. Relaxing this order promised next to no gain, so its structure is the one to which the parallel start relaxed. In the list, the state at +963 is a metal.", "The electrons with a U may settle in several states, and this is the lowest that a search found in this cell."]}}